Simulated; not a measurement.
{"formula": "SrLa2ZnO5", "space_group": "I4/mcm", "property": "orbital make-up of the electronic states", "method": {"name": "r²SCAN, with Löwdin's projections of the states", "program": "our DFT code", "known_error": "In our tests on 61 crystals, our DFT code and VASP agreed within 0.05 eV on a centre and 1 point on a share nine times in ten, but another choice of orbitals often changes a share by 10 to 60% of itself, and typically moves a centre by 0.1 eV, or by 0.3 for an early metal's d and 0.7 for a metal's p."}, "notes": ["Our DFT code projects the states on free atoms' orbitals, made orthogonal by Löwdin's method, and our own script averages over energy, so counts and shares are approximate.", "A shell's centre is the mean energy of the middle 80% of its filled states, over all its element's atoms, and its marks are the means around their 10% and 90% points. Its count includes its share of the bonds, so a formally empty shell has one too.", "What a shell has below the lowest energy that is counted, as in the 2s bands of N, O and F, is left out, so its count can be short.", "In our tests against measurement (in arXiv:1505.05245 and arXiv:2007.11150), r²SCAN put the d states of Zn and Cd 1.6 to 3.2 eV too high.", "Energies are from the valence-band top, and states are counted down to −12 eV, or −17 for Zn 3d. A shell may have gaps between its marks, so its centre is a mean and needn't be a level. Weight in a distant band can pull a mark far out, and the centre too.", "The shares of the highest filled and the lowest empty state are means over any states that are degenerate with them. Those within 0.3 eV can differ, since a flatter band nearby can outweigh that state.", "The rest of the states lies in shells that aren't named, such as most elements' outer s, or in no orbital, as between the atoms. Most metals' empty p shells aren't projected on, so their neighbours' counts and shares take in part of that weight.", "The empty d shell of Sr is projected on for the shares, and not for the counts.", "The d shells of Sr and La are wide enough to take in part of the neighbours' states, so their weight in the filled states can be too high.", "The f shell of La is empty in the free atom, so its count is mixed in from other states, and its weight in the filled states depends much on the projection.", "r²SCAN puts the empty f levels of La too low, so their share of the lowest empty states can be too high.", "The remaining notes are on the crystal's structure and ground state.", "The gap in r²SCAN is typically 20 to 30% too narrow, by our tests."], "values": {"filled_shells": {"La 5d": {"electrons_per_atom": 1.2, "centre_eV": -2.3, "lower_mark_eV": -4.1, "upper_mark_eV": -1.0}, "La 4f": {"electrons_per_atom": 0.2, "centre_eV": -1.4, "lower_mark_eV": -3.1, "upper_mark_eV": -0.4}, "Zn 3d": {"electrons_per_atom": 9.9, "centre_eV": -4.78, "lower_mark_eV": -5.1, "upper_mark_eV": -2.0}, "O 2p": {"electrons_per_atom": 5.0, "centre_eV": -1.72, "lower_mark_eV": -3.8, "upper_mark_eV": -0.5}}, "shares_within_0.3_eV_of_the_valence_band_top_percent": {"O 2p": 84, "Zn 3d": 8, "La 4f": 2, "La 5d": 1, "Sr 4d": 1, "the rest": 4}, "shares_within_0.3_eV_of_the_conduction_band_bottom_percent": {"La 5d": 60, "La 4f": 23, "Sr 4d": 8, "O 2p": 3, "the rest": 5}, "shares_of_the_highest_filled_state_percent": {"O 2p": 87, "Zn 3d": 7, "La 4f": 2, "the rest": 3}, "shares_of_the_lowest_empty_state_percent": {"La 5d": 64, "La 4f": 19, "Sr 4d": 10, "O 2p": 2, "the rest": 5}}, "structure": {"cell": {"a": 6.839, "c": 11.403}, "sites": [["Sr", "4a", 0, 0, 0.25], ["La", "8h", 0.1732, 0.6732, 0], ["Zn", "4b", 0, 0.5, 0.25], ["O", "4c", 0, 0, 0], ["O", "16l", 0.1494, 0.6494, 0.3632]], "relaxed_in": "r²SCAN", "starting_structure": "a calculated one from the Alexandria database"}, "ground_state": {"method": "r²SCAN", "program": "our DFT code", "energy_above_hull_meV_per_atom": 36, "magnetic_order": "none"}, "run_times": {"this_property": ["Our DFT code, r²SCAN single point with density of states, 2 runs (18 atoms, 5×5×5 k-mesh, 10×10×10 k-mesh for the density of states): 24 s each on 16 vCPUs (AMD EPYC).", "Of these, the runs added for the analysis of the shells (methods run: r²SCAN) used 6.4 vCPU-minutes.", "Of these, the runs added for the analysis of the band edges (methods run: r²SCAN) used 6.4 vCPU-minutes.", "A calculation may also rest on runs that weren't added for it."]}}